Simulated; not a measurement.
{"formula": "Sr2MgWN4", "space_group": "Pmmn", "property": "electric field gradients and quadrupole couplings", "method": {"name": "r²SCAN", "program": "dft", "known_error": "In our tests on 74 crystals, 83 quadrupole couplings of various elements lay typically 10% from the measured ones, and within 25% four times in five, though small ones can be far off."}, "notes": ["The gradients are for atoms at rest. Vzz is the tensor's principal value of largest size. A coupling is the size of eQVzz/h, for the isotope's tabulated quadrupole moment Q (Stone, IAEA, INDC(NDS)-0833, 2021). A site's number counts its element's sites in the structure's order.", "Spin–orbit coupling is left out, which can move the gradients at and beside W. In our tests it moved some heavy elements' by next to nothing, and Bi's in Bi₂Se₃ by over half.", "We haven't compared a gradient at W with measurement, so the known error doesn't cover it.", "The remaining notes are on the crystal's structure and ground state.", "The gap in r²SCAN is typically 20 to 30% too narrow, by our tests."], "structure": {"origin_choice": 2, "cell": {"a": 5.935, "b": 7.112, "c": 6.16}, "sites": [["Sr", "4e", 0.25, 0.0019, 0.238], ["Mg", "2a", 0.25, 0.25, 0.7872], ["W", "2b", 0.25, 0.75, 0.7982], ["N", "4e", 0.25, 0.5219, 0.6443], ["N", "4f", 0.5047, 0.25, 0.0143]], "relaxed_in": "r²SCAN", "starting_structure": "a calculated one from the Alexandria database"}, "values": {"sites": {"Sr": {"Vzz_1e21_V_per_m2": 9.42, "asymmetry": 0.79, "isotope": "87Sr", "quadrupole_coupling_size_MHz": 69.5, "highest_NQR_line_MHz": 11.0}, "Mg": {"Vzz_1e21_V_per_m2": -0.99, "asymmetry": 0.31, "isotope": "25Mg", "quadrupole_coupling_size_MHz": 4.78, "highest_NQR_line_MHz": 1.41}, "W": {"Vzz_1e21_V_per_m2": -22.0, "asymmetry": 0.04}, "N1": {"Vzz_1e21_V_per_m2": -2.37, "asymmetry": 0.33, "Vzz_axis": "at 37° to its shortest bond (to W)", "isotope": "14N", "quadrupole_coupling_size_MHz": 1.17, "highest_NQR_line_MHz": 0.978}, "N2": {"Vzz_1e21_V_per_m2": 2.05, "asymmetry": 0.34, "Vzz_axis": "at 80° to its shortest bond (to W)", "isotope": "14N", "quadrupole_coupling_size_MHz": 1.01, "highest_NQR_line_MHz": 0.845}}}, "ground_state": {"method": "r²SCAN", "program": "dft", "energy_above_hull_meV_per_atom": 40, "magnetic_order": "none"}, "notes_on_the_results": {"notes": ["By Löwdin's projections, N1's p orbital along the axis of Vzz holds 1.47 electrons, and the two across it 1.43 each on average; N2's p orbital along the axis of Vzz holds 1.40 electrons, and the two across it 1.46 each on average. These counts move charge from anions to cations, so they compare only between sites with like neighbours, and to about 0.03 electron. In our tests an imbalance of under 0.2 electron followed the gradient poorly.", "The remaining notes are on the crystal's structure and ground state.", "The crystal's relaxation began in space group Pmn2_1 with 16 atoms in the primitive cell, and ended within 0.03 Å of the higher symmetry of space group Pmmn."]}, "run_times": {"this_property": ["r²SCAN single point with electric field gradients (16 atoms, 150 k-points): 24 s on 4 vCPUs (AMD EPYC).", "r²SCAN single point (16 atoms, 150 k-points): 33 s on 4 vCPUs (AMD EPYC).", "Together these used 3.8 vCPU-minutes."]}}